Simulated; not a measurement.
{"formula": "Zn2HfCl8", "space_group": "C2/m", "property": "relaxed structure and formation energy", "method": {"name": "r²SCAN+rVV10", "program": "dft", "known_error": "On crystals of molecules or chains in our tests, it missed measured formation enthalpies by 0.07 eV per atom and volumes by 3% on average. Its competing phases and elements may have used any of our builds. Put on one zero, their energies agreed within 0.13 meV per atom in nine of ten, but about one magnetic run in fifty ended in another state."}, "notes": ["The values with spin–orbit coupling rest on a further run, with no atom moved. All the others leave it out.", "The hull is built from a list of measured and predicted phases of these elements, in the same method. Most of those were relaxed by a learned potential and then loosely by DFT, which in a few left the potential's cell as it was.", "In our tests the cohesive energies of 22 transition metals missed by 0.4 eV per atom on average, and a compound carries its elements' errors in proportion.", "A label such as Cl1 counts that element's sites, in the structure's order.", "The formation energy is relative to hcp Zn, hcp Hf and Cl₂ molecules.", "Our list of phases has no other structure of this formula, so none was compared.", "The gap of a halide in r²SCAN+rVV10 is typically 25 to 35% too narrow, by our tests."], "values": {"formation_energy_eV_per_atom": -1.712, "energy_above_hull_meV_per_atom": 50, "cohesive_energy_eV_per_atom": 3.58, "band_gap_eV": 3.82, "gap_is_direct": false, "least_direct_gap_eV": 3.85, "density_g_per_cm3": 3.43, "volume_Å3_per_atom": 26.11, "magnetic_order": "none", "formation_energy_with_spin_orbit_eV_per_atom": -1.711, "band_gap_with_spin_orbit_eV": 3.81, "least_direct_gap_with_spin_orbit_eV": 3.83, "dimensions_of_bonding": 1, "is_polar": false, "nearest_neighbours_Å": {"Zn–Cl": 2.26, "Hf–Cl": 2.38}, "neighbours": {"Zn": "4 Cl (1 at 2.26, 1 at 2.27 and 2 at 2.29 Å) [ZnCl₄ tetrahedron, angles 97 to 116°]", "Hf": "6 Cl (2 at 2.38 and 4 at 2.52 Å) [HfCl₆ octahedron]", "Cl1": "1 Hf at 2.38 Å", "Cl2": "2 Zn at 2.26 and 2.27 Å (83° apart)", "Cl3": "1 Zn at 2.29 Å and 1 Hf at 2.52 Å (Zn–Cl–Hf 86°)"}, "shortest_distances_of_other_pairs_Å": {"Zn–Zn": 2.99, "Zn–Hf": 3.29}, "lowest_mixture_of_other_formulas": [{"formula": "ZnCl2", "space_group": "P4_2/nmc", "share_of_atoms": 0.545, "formation_energy_eV_per_atom": -1.424, "structure_is_from": "the Materials Project"}, {"formula": "HfCl4", "space_group": "P2/c", "share_of_atoms": 0.455, "formation_energy_eV_per_atom": -2.168, "structure_is_from": "the Materials Project"}], "energy_above_that_mixture_meV_per_atom": 50}, "structure": {"cell": {"a": 12.315, "b": 7.308, "c": 8.24, "beta": 129.22}, "sites": [["Zn", "4i", 0.3448, 0, 0.3274], ["Hf", "2a", 0, 0, 0], ["Cl", "4i", 0.0249, 0, 0.3107], ["Cl", "4i", 0.4754, 0, 0.6817], ["Cl", "8j", 0.1899, 0.2377, 0.1597]], "relaxed_in": "r²SCAN+rVV10", "before_relaxation": {"source": "a calculated one from the Alexandria database", "space_group": "C2/m", "cell": {"a": 13.059, "b": 8.426, "c": 8.856, "beta": 131.65}, "sites": [["Zn", "4i", 0.343, 0, 0.3414], ["Hf", "2a", 0, 0, 0], ["Cl", "4i", 0.0004, 0, 0.269], ["Cl", "4i", 0.4951, 0, 0.6889], ["Cl", "8j", 0.1875, 0.2075, 0.1836]]}}, "notes_on_the_results": {"notes": ["DFT reaches this structure both by itself and after a learned potential has taken the relaxation's first steps. No distortion of lower symmetry was looked for, except any that an order of spins or orbitals brings, so the crystal may be unstable against one.", "Through its 4 Cl, Zn shares edges with 1 Zn and 1 Hf. Through its 6 Cl, Hf shares edges with 2 Zn.", "The strongest bonds, judged by their lengths, form chains, and the shortest contact between those is Cl–Cl at 3.54 Å.", "No moments survive from a start with parallel spins.", "The band gap is indirect, from a point near k = (0.26, 0, −0.39) to the zone-boundary point k = (1, 0, 0). The least direct gap lies at a point near k = (0.44, 0, −0.4). Here k is in the reciprocal axes of the conventional cell."]}, "run_times": {"relaxation_and_ground_state": ["The learned potential PET-MAD, first guess at the structure, which DFT may not use (11 atoms): 12 s on 4 vCPUs (Intel Xeon).", "r²SCAN+rVV10 single point, 3 runs (11 atoms): from 9 s (24 k-points) to 12 s (3×3×3 k-mesh, spin-polarised) on 4 vCPUs (Intel Xeon), summing to 32 s.", "r²SCAN+rVV10 relaxation, 2 runs (11 atoms): 10 s (3×3×3 k-mesh, 8 steps) and 11 s (144 k-points, 2 steps) on 16 vCPUs (Intel Xeon).", "r²SCAN+rVV10 relaxation, 2 runs (11 atoms, 6 steps): 23 s (16 k-points) and 27 s (24 k-points) on 4 vCPUs (Intel Xeon).", "r²SCAN+rVV10 single point with band energies (11 atoms, 32 k-points, bands at 76 k-points): 11 s on 16 vCPUs (Intel Xeon).", "r²SCAN+rVV10 single point with band energies (11 atoms, 32 k-points, bands at 23 k-points): 11 s on 4 vCPUs (Intel Xeon).", "r²SCAN+rVV10+SOC single point with band energies (11 atoms, 24 k-points, bands at 11 k-points): 5 s on 16 vCPUs (Intel Xeon).", "Together these used 17 vCPU-minutes."]}}